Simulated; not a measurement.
{"formula": "Ba2Au4Ga3Sn", "space_group": "P-4m2", "property": "electric field gradients and quadrupole couplings", "method": {"name": "r²SCAN", "program": "dft", "known_error": "These runs use's own PAW data, which differ from the ground state's."}, "notes": ["The gradients are for atoms at rest. Vzz is the tensor's principal value of largest size. A coupling is the size of eQVzz/h, for the isotope's tabulated quadrupole moment Q (Stone, IAEA, INDC(NDS)-0833, 2021). A site's number counts its element's sites in the structure's order.", "Spin–orbit coupling is left out, which can move the gradients at and beside Au and Sn. In our tests it moved some heavy elements' by next to nothing, and Bi's in Bi₂Se₃ by over half."], "caution": "Some of these results are doubtful; see the notes after them.", "values": {"sites": {"Ba": {"Vzz_1e21_V_per_m2": 2.11, "asymmetry": 0.37, "isotope": "137Ba", "quadrupole_coupling_size_MHz": 12.0, "highest_NQR_line_MHz": 6.15}, "Au1": {"Vzz_1e21_V_per_m2": 20.4, "asymmetry": 0.0, "Vzz_axis": "along c", "isotope": "197Au", "quadrupole_coupling_size_MHz": 269, "highest_NQR_line_MHz": 135}, "Au2": {"Vzz_1e21_V_per_m2": 19.9, "asymmetry": 0.0, "Vzz_axis": "along c", "isotope": "197Au", "quadrupole_coupling_size_MHz": 263, "highest_NQR_line_MHz": 131}, "Au3": {"Vzz_1e21_V_per_m2": 8.13, "asymmetry": 0.26, "Vzz_axis": "at right angles to c", "isotope": "197Au", "quadrupole_coupling_size_MHz": 108, "highest_NQR_line_MHz": 54.4}, "Ga1": {"Vzz_1e21_V_per_m2": -4.57, "asymmetry": 0.0, "isotope": "69Ga", "quadrupole_coupling_size_MHz": 18.9, "highest_NQR_line_MHz": 9.44}, "Ga2": {"Vzz_1e21_V_per_m2": -2.48, "asymmetry": 0.14, "isotope": "69Ga", "quadrupole_coupling_size_MHz": 10.2, "highest_NQR_line_MHz": 5.14}, "Sn": {"Vzz_1e21_V_per_m2": -12.5, "asymmetry": 0.0}}}, "structure": {"cell": {"a": 4.735, "c": 10.565}, "sites": [["Ba", "2g", 0, 0.5, 0.245], ["Au", "1a", 0, 0, 0], ["Au", "1b", 0.5, 0.5, 0], ["Au", "2g", 0, 0.5, 0.6382], ["Ga", "1c", 0.5, 0.5, 0.5], ["Ga", "2g", 0, 0.5, 0.8868], ["Sn", "1d", 0, 0, 0.5]], "relaxed_in": "r²SCAN", "starting_structure": "a calculated one from the Alexandria database"}, "ground_state": {"method": "r²SCAN", "program": "dft", "energy_above_hull_meV_per_atom": 3, "magnetic_order": "none"}, "notes_on_the_results": {"notes": ["By Löwdin's projections in the DFT code, Au1's d orbitals hold 9.62 electrons, and dxy + dx²−y² − (dxz + dyz)/2 − dz² is −0.02, with z along the axis of Vzz; Au2's d orbitals hold 9.62 electrons, and dxy + dx²−y² − (dxz + dyz)/2 − dz² is −0.02, with z along the axis of Vzz; Au3's d orbitals hold 9.59 electrons, and dxy + dx²−y² − (dxz + dyz)/2 − dz² is 0.00, with z along the axis of Vzz. These counts move charge from anions to cations, so they compare only between sites with like neighbours, and to about 0.03 electron. A positive imbalance makes Vzz more positive, but uneven p orbitals, which aren't counted, often outweigh it.", "The gradient at Au1, Au2 and Au3 is less sure than the known error says. Those of linear gold(I) were 11 to 38% too small, and those of square-planar gold(III) up to 1.9 mm/s off, most of all where the measured one is near zero.", "At Ba, Ga1, Ga2 and Sn, a coarser mesh of k-points may change the gradient by up to a quarter, or by 0.04 × 10²¹ V/m² where it is small."]}, "run_times": {"this_property": ["r²SCAN single point with electric field gradients (10 atoms, 1,620 k-points): 89 s on 4 vCPUs (Intel Xeon).", "r²SCAN single point with electric field gradients on a coarser k-mesh as a check (10 atoms, 768 k-points): 48 s on 4 vCPUs (Intel Xeon).", "r²SCAN single point (10 atoms, 384 k-points): 42 s on 4 vCPUs (AMD EPYC).", "Together these used 12 vCPU-minutes."]}}